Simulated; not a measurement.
{"formula": "Hf2TiPd2Al5", "space_group": "P4/mbm", "property": "Bader charges", "method": {"name": "r²SCAN, with Bader's analysis of the density", "program": "our DFT code", "known_error": "In our tests on over 100 crystals, our DFT code's and VASP's mean charges of an element differed by 0.01 e in the median, and by about 0.3 e at most, in perchlorates, where our DFT code's match a calculation with all the electrons."}, "notes": ["Sites are numbered by element in the order of the structure's list, and are given only where an element's atoms differ by 0.05 e or more.", "A Bader charge is not an oxidation state: in a salt it's usually smaller, and in an alloy it also counts how the atoms share the space.", "Our own script averages the atoms' charges, and gives any maximum of the density on a bond between two like atoms of a non-metal or metalloid to those atoms.", "Electrons between the atoms, as in an electride, count as an atom's unless the density has a maximum there.", "The values leave out spin–orbit coupling."], "structure": {"cell": {"a": 9.081, "c": 4.076}, "sites": [["Hf", "4g", 0.1808, 0.6808, 0], ["Ti", "2a", 0, 0, 0], ["Pd", "4g", 0.3823, 0.8823, 0], ["Al", "2c", 0, 0.5, 0.5], ["Al", "8j", 0.0573, 0.2057, 0.5]], "relaxed_in": "r²SCAN", "starting_structure": "a calculated one from the Alexandria database"}, "values": {"mean_charges_e": {"Hf": 1.41, "Ti": 0.84, "Pd": -2.88, "Al": 0.42}, "charges_of_unlike_sites_e": {"Al1": 1.11, "Al2": 0.24}, "mean_basin_volumes_Å3": {"Hf": 15.8, "Ti": 13.7, "Pd": 26.1, "Al": 14.1}}, "ground_state": {"method": "r²SCAN", "program": "our DFT code", "energy_above_hull_meV_per_atom": 90, "magnetic_order": "none"}, "run_times": {"this_property": ["Our DFT code, r²SCAN single point with Bader charges (20 atoms, 256 k-points): 18 s on 16 vCPUs (AMD EPYC)."]}}